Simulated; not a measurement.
{"formula": "Ba2Cu3AuSb4", "space_group": "P-4m2", "property": "surface energy and work function", "of": {"face": "(0 0 1)", "terminations": ["Ba, with Sb at 1.18 Å beneath it as cut", "Cu, with 2 Sb at 1.30 Å beneath it as cut"]}, "method": {"name": "r²SCAN on a slab", "program": "dft", "known_error": "In our r²SCAN tests, work functions were 0.2 eV too low on average and up to 0.7 (37 faces of 16 crystals), and five elements' mean surface energies within 21% of measurement; compounds' are untested."}, "notes": ["The surface stress is rough: in our test on one face of a metal, it went from 0.8 to 1.9 N/m with the mesh and the thickness.", "The cut breaks 17.6 Ba–Cu (3.67 Å), 17.6 Ba–Sb (3.65 Å) and 4.4 Cu–Sb (2.64 Å) bonds per nm², for the two new faces together.", "The slab's two sides differ, so its energy and stress are their means, and any pair of numbers is in the order of the terminations.", "The slab is bare and stoichiometric. A learned potential (PET-OMat) chose its cut and starting positions, from which r²SCAN relaxed it, with its middle held. A reconstruction may have been missed, and no other thickness was tried.", "The values leave out spin–orbit coupling."], "values": {"mean_surface_energy_J_per_m2": 0.69, "work_function_eV": [2.06, 4.33], "mean_tensile_surface_stress_averaged_over_directions_N_per_m": 0.2, "outer_atoms_move_out_from_slab_middle_A": [{"Ba": -0.23}, {"Cu": -0.29}]}, "structure": {"cell": {"a": 4.763, "c": 10.76}, "sites": [["Ba", "2g", 0, 0.5, 0.243], ["Cu", "1a", 0, 0, 0], ["Cu", "2g", 0, 0.5, 0.621], ["Au", "1b", 0.5, 0.5, 0], ["Sb", "1c", 0.5, 0.5, 0.5], ["Sb", "1d", 0, 0, 0.5], ["Sb", "2g", 0, 0.5, 0.8667]], "relaxed_in": "r²SCAN", "starting_structure": "a calculated one from the Alexandria database", "slab": {"atoms": 10, "thickness_A": 10.8, "surface_cell": {"a": 4.76, "b": 4.76, "gamma": 90.0}}}, "ground_state": {"method": "r²SCAN", "program": "dft", "energy_above_hull_meV_per_atom": 31, "magnetic_order": "none"}, "notes_on_the_results": {"notes": ["Another cut of this face gives 0.75 J/m²."]}, "run_times": {"this_property": ["The learned potential PET-OMat, first guess at the structure, which DFT may not use (10 atoms): 10 s on 4 vCPUs (AMD EPYC).", "The learned potential PET-OMat, screening and relaxations of candidate slabs, 3 runs (at most 112 atoms): from 25 s (1 face) to 4.7 min (12 faces) on 16 vCPUs (Intel Xeon), summing to 5.7 min.", "r²SCAN relaxation in a fixed cell, 4 runs (cell with vacuum): from 20 s (10 atoms, 64 k-points, 4 steps) to 3.0 min (40 atoms, 18 k-points, 6 steps) on 16 vCPUs (Intel Xeon), summing to 7.3 min.", "r²SCAN single point, 7 runs: from 33 s (10 atoms, 1,008 k-points) to 2.4 min (40 atoms, 45 k-points, cell with vacuum) on 16 vCPUs (Intel Xeon), summing to 9.5 min.", "r²SCAN single point (10 atoms, 144 k-points, cell with vacuum): 1.7 min on 4 vCPUs (Intel Xeon).", "Together these used 6.1 vCPU-hours.", "These runs were for 4 cuts of its faces together."]}}